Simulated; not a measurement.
{"formula": "MnO(OH)", "space_group": "P2_1/c", "property": "relaxed structure and formation energy", "method": {"name": "r²SCAN+U (U = 1.7 eV on Mn)", "program": "dft", "known_error": "On oxides and halides with a U in our tests, it missed measured formation enthalpies by 0.03 eV per atom and volumes by 1% on average. Its competing phases and elements may have used any of our builds. Put on one zero, their energies agreed within 0.13 meV per atom in nine of ten, but about one magnetic run in fifty ended in another state."}, "notes": ["A learned potential took the relaxation's first steps, and DFT finished it. No distortion of lower symmetry was looked for, except any that an order of spins or orbitals brings, so the crystal may be unstable against one.", "The hull is built from a list of measured and predicted phases of these elements, in the same method. Most of those were relaxed by a learned potential and then loosely by DFT, which in a few left the potential's cell as it was.", "The energies of the metals with a U, and of O₂, F₂ and Cl₂, each have a shift that is fitted to measured formation enthalpies.", "The formation energy leaves out zero-point energy, which matters with so much hydrogen.", "A label such as O1 counts that element's sites, in the structure's order.", "The formation energy is relative to Mn's fitted energy, O₂'s fitted energy and H₂ molecules.", "Its gap is called direct or indirect in the zone of the magnetic cell, which is twice as large as the crystal's primitive cell and folds its bands.", "In our tests on oxides, the gap in r²SCAN with a U missed measured ones by 0.5 eV on average, and was about as often too wide as too narrow.", "r²SCAN+U can choose the wrong magnetic order, or give one to a crystal that really has none."], "caution": "Some of these results are doubtful; see the notes after them.", "values": {"formation_energy_eV_per_atom": -1.69, "energy_above_hull_meV_per_atom": 0, "band_gap_eV": 1.77, "gap_is_direct": true, "least_direct_gap_eV": 1.77, "density_g_per_cm3": 4.28, "volume_Å3_per_atom": 8.53, "magnetic_order": "antiferromagnetic", "kind_of_order_is_decided_in_this_method": true, "net_moment_μB_per_formula_unit": 0.0, "dimensions_of_bonding": 3, "is_polar": false, "nearest_neighbours_Å": {"O–H": 1.01, "Mn–O": 1.89}, "neighbours": {"Mn": "6 O at 1.89 to 2.36 Å [MnO₆ octahedron, uneven bonds, angles 82 to 97°]", "O1": "1 H at 1.58 Å (bonded to another atom) and 3 Mn (1 at 1.89, 1 at 1.90 and 1 at 2.21 Å, the nearest two 95° apart)", "O2": "1 H at 1.01 Å and 3 Mn (1 at 1.98, 1 at 1.99 and 1 at 2.36 Å, the nearest two 98° apart)", "H": "1 O at 1.01 Å, facing 1 O at 1.58 Å (O–H···O 178°)"}, "shortest_distances_of_other_pairs_Å": {"Mn–Mn": 2.79}, "lowest_mixture_of_other_formulas": [{"formula": "Mn2O3", "space_group": "Pbca", "share_of_atoms": 0.625, "formation_energy_eV_per_atom": -2.018, "structure_is_from": "the Materials Project"}, {"formula": "H2O", "space_group": "Cmc2_1", "share_of_atoms": 0.375, "formation_energy_eV_per_atom": -1.094, "structure_is_from": "the Materials Project"}], "energy_above_that_mixture_meV_per_atom": -18}, "measured": ["Measured at an unlisted temperature: a = 5.304 Å, b = 5.277 Å, c = 5.304 Å and β = 114.38° (Kohler et al., Journal of Solid State Chemistry, 1997; COD 9009774). The relaxed volume is 0.9% larger. In the measured cell, the relaxed fractional coordinates put every atom within 0.04 Å of its measured place.", "The measured bulk modulus is 86 GPa, at room temperature, by high-pressure x-ray diffraction, on a natural sample (Zhao et al., High Temperatures-High Pressures, 2017).", "Measured: density 4.3 g/cm³ (monoclinic, 298 K).", "Measured: density 4.27 g/cm³ (manganite, specific gravity).", "Measured: density 4.3 g/cm³ (manganite (γ)).", "Measured: formation enthalpy -577 kJ/mol (monoclinic, 298 K).", "Measured: volume 8.45 Å³/atom (diffraction)."], "structure": {"cell": {"a": 5.308, "b": 5.3, "c": 5.315, "beta": 114.16}, "sites": [["Mn", "4e", 0.2362, 0.012, 0.2463], ["O", "4e", 0.1252, 0.1253, 0.8798], ["O", "4e", 0.3746, 0.6228, 0.1285], ["H", "4e", 0.2816, 0.5253, 0.2307]], "relaxed_in": "r²SCAN+U (U = 1.7 eV on Mn)", "before_relaxation": {"source": "a measured one from the Crystallography Open Database", "space_group": "P2_1/c", "cell": {"a": 5.304, "b": 5.277, "c": 5.304, "beta": 114.38}, "sites": [["Mn", "4e", 0.2368, 0.0103, 0.2454], ["O", "4e", 0.1248, 0.1256, 0.8794], ["O", "4e", 0.3749, 0.6238, 0.1279], ["H", "4e", 0.284, 0.527, 0.225]]}}, "notes_on_the_results": {"notes": ["Through its 6 O, Mn shares edges with 2 Mn, and corners with 8 Mn (Mn–O–Mn 124 to 127°).", "Another structure of this formula, a measured one (COD 9009773) in space group Pnma, lies 3 meV per atom above the crystal, which counts as a tie, and its volume is about 4% larger.", "The relaxed crystal is itself among the listed phases, one from the Materials Project, and the Materials Project or the COD lists a sample in its space group.", "In its magnetic order, a distortion shifts atoms by up to 0.02 Å, which is averaged out in the structure that is given.", "Occupations of the d shells' natural orbitals, out of 1 for each spin, with U = 1.7 eV on Mn: Mn, majority 1.00 × 2, 0.99, 0.98, 0.47 and minority 0.25, 0.13, 0.09, 0.07, 0.06.", "The electrons with a U may settle in several states, and this is the lowest that a search found in this cell."]}, "run_times": {"relaxation_and_ground_state": ["r²SCAN+U single point, 4 runs (spin-polarised): from 11 s (16 atoms, 72 k-points) to 18 s (32 atoms, 24 k-points, light settings) on 4 vCPUs (AMD EPYC), summing to 61 s.", "r²SCAN+U single point, 23 runs (spin-polarised): from 6 s (16 atoms, 150 k-points, light settings) to 35 s (32 atoms, 160 k-points) on 16 vCPUs (AMD EPYC), summing to 5.1 min.", "r²SCAN+U search for the lowest filling of the orbitals, 2 runs (spin-polarised, light settings): 12 s (32 atoms, 12 k-points) and 25 s (16 atoms, 3×3×3 k-mesh) on 4 vCPUs (AMD EPYC).", "r²SCAN+U relaxation, 6 runs (spin-polarised): from 14 s (16 atoms, 72 k-points, 7 steps) to 19 s (32 atoms, 36 k-points, 6 steps) on 16 vCPUs (AMD EPYC), summing to 1.7 min.", "r²SCAN+U single point with band energies, 2 runs (32 atoms, 160 k-points, spin-polarised): 32 s (bands at 24 k-points) and 54 s (bands at 90 k-points) on 16 vCPUs (AMD EPYC).", "Together these used 2.3 vCPU-hours."]}}